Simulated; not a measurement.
{"property": "capture of carriers at a defect's level", "host": "Hf₀.₅Zr₀.₅O₂ in hafnia's polar orthorhombic form, with Hf and Zr in alternate (001) planes", "formula": "HfZrO4", "space_group": "Pc", "defect": "Y on a site of Zr next to an interstitial H", "symbol": "Y_Zr–H_i", "level": "(-1/-2)", "method": "Every value is calculated by DFT, and not measured, in our plane-wave PAW DFT code. Each is under its method's name: the screened hybrid HSE06; DD-r²SCAN, which is r²SCAN with a share of 1/ε∞ = 0.205 of unscreened exact exchange; the middle-range hybrid HISS; or plain r²SCAN, whose gap is too narrow. The cell has 144 sites, on r²SCAN's lattice, with one mean-value k-point and smooth cutoffs centred on 510 eV (HSE06 and HISS) and 540 eV (DD-r²SCAN and r²SCAN). Each charge's start came from a search of many sites, shapes and spins in r²SCAN and HSE06, on an earlier build. HSE06 relaxed those starts. To find two states that a downhill path joins, one charge's structure is then given the other charge and relaxed. Each method relaxed both states at those spins, and followed each along the line through the minima, with closed shells kept unpolarised. Lower electronic states were searched for at both minima's structures, and not at the other points. The points take a looser SCF tolerance than the default, which moved a test's energy by under 0.2 meV. Where the carrier leaves its orbital on the defect, the difference of the two curves is extended as a straight line. Levels have Kumagai and Oba's correction (Phys. Rev. B 89, 195205), and count from that method's own band edges. The ions beyond the cell are added, as a second vibration that a point charge displaces, to the relaxation energies, Huang–Rhys factors, light, barriers and cross-sections. Cross-sections follow Alkauskas, Yan and Van de Walle (Phys. Rev. B 90, 075202), on each method's anharmonic curves. All take HSE06's electron–phonon coupling with the bands within 26 meV of the edge, uncorrected for the cell's charge, and a point charge's Sommerfeld factor at HSE06's harmonic mean mass. That analysis is by our own code. There is no spin–orbit coupling, dispersion term, vibrational entropy or narrowing of the gap by vibrations.", "lab_check": {"result": "This kind missed most of the marks that were set before it was compared with measurements. Only its levels passed. The figures are HSE06's, mostly for Si, Ge and GaN, and no gate oxide or silicon nitride was checked.", "levels": "Passed in HSE06 and DD-r²SCAN, and missed in the other two. 55 of 57 were found, and missed by 0.13 eV on average (10% of the gap), and by up to 0.67. DD-r²SCAN's missed by 0.13, HISS's by 0.18 and r²SCAN's by 0.28. Differences within a host missed by 0.14 eV, which is 90% of their mean size, though those over 0.2 eV had the right sign in 93% of pairs. The only three in oxides (Ga₂O₃ and ZnO) were all about 0.4 eV too shallow (34 to 71% of their depth). HSE06's gaps of GaN and AlN are 8% too narrow, and the other hybrids' 5 to 16% too wide. Oxides' gaps may be further off.", "relaxation_energies": "Missed. 20 were too large by 0.17 eV on average (53% of the measured mean), as an offset and not a factor, and the other hybrids' were larger still. In GaN about 0.07 eV of that comes from how the measured ones are defined. Changes within a host were good to 28%, and those over 0.1 eV had the right sign in 96% of pairs. Ten phonon energies were 37% too low, largely as they leave out the ions beyond the cell.", "light": "Missed. All 16 energies were too low, by 0.45 eV on average (17%; DD-r²SCAN's missed by 12% and HISS's by 11%) and by up to 1.3 in ZnO, though changes over 0.2 eV within a host all had the right sign. Ten widths in GaN were within 11% on average, but their order was unreliable.", "cross_sections": "Missed badly. 30 of 44 got a value. The 16 that release under three times their relaxation energy were off by a median factor of 10, and by up to 10⁵. The other 14 were off by a median factor of about 6,000, and by up to 10¹⁰ or more, nearly all too low, as were all 7 at attractive centres.", "barriers": "Missed. The cross-sections' own had a value for only 11, which missed by 0.02 eV on average, or as much as their size. Of the 16 classical barriers on the curves, 8 were under 0.1 eV, and the rest were 0.12 to 2.3 eV. So a high barrier or a small cross-section here doesn't show that the real capture is slow."}, "known_error": "A random sample, of 69 levels of 25 defects, was repeated in HSE06 in a cell about twice as large, at one k-point. In gaps over 2 eV the levels moved by 0.3% of the gap on average, the relaxation energies by 1.5% of their mean and the barriers by 5% of theirs. In narrower gaps those were 1.3%, 7% and 27%, the last mostly in a few cases. Cross-sections typically moved under twofold, but at worst by over 10⁵ (in Ge). By the later, fuller set of those repeats, about one in nine distances between the minima, and one in seven Huang–Rhys factors, moved by 10% or more. Searching 26 crossings in all coordinates changed their barriers by about 20% of their mean, and lowered 5 by over 0.1 eV. In a small cell, VASP's HSE06 repeated 172 sums of the two relaxation energies to 0.3% of their mean in the wider gaps, and to 0.5% in the narrower. In one more it ended in another electronic state, and was 55% higher. A barrier that rests on an extended curve is rough. Searching 61 defects again, with three times the random moves, found a lower state at 7 of their 183 stable charges (4%).", "definitions": "Q is the mass-weighted distance along the straight line from the higher charge's minimum (x = 0) to the lower's (x = 1). A charge's relaxation energy is its energy at the other's structure above its own minimum. Its phonon energy is from the cell's curvature along Q about that minimum, and its Huang–Rhys factor counts the phonons in its relaxation. A barrier on the curves is the least classical energy at which the two states meet, with the carrier at its band's edge. Tunnelling or a crossing off the line can make a real activation energy far lower, and a repulsive centre's field adds to it. Marcus's is (released − λ)²/4λ, for the mean relaxation energy λ, where the two are within twofold. A capture is inverted if it releases more than the final charge's relaxation energy. Light's energies are vertical ones, between the level and that band's edge. They're given where they lie in the gap and both charges keep the carrier on the defect, and don't show that it glows. A width is at half height, for a Gaussian. It takes one vibration along the line for all those in the cell, and so is narrower than they would give wherever soft and stiff ones both take part. A cross-section is for direct capture by many phonons alone, into one final structure, and is the coefficient over √(3kT/m), with the density-of-states mass. It leaves out capture through excited or hydrogen-like states, other vibrations, Auger capture and light, so a real one can be far larger. The carrier is taken to be in its band, though many oxides trap holes by themselves. A host's atom between the sites, with an empty site beside it, has sometimes just swung aside by about 1 Å, with its bonds whole. A small v is a vacancy.", "notes_with_values_in_HSE06_unless_they_name_another_method": ["In this host HSE06 traps a hole with no defect, about 0.35 eV from its band's edge. So a defect binds one only by as much as its level is deeper than that.", "Some of these results are doubtful; see the notes after them."], "band_gap_eV": {"HSE06": 5.62, "DD-r²SCAN": 6.33, "HISS": 6.49, "r²SCAN": 4.47}, "level_above_valence_band_eV": {"HSE06": 2.92, "DD-r²SCAN": 3.26, "HISS": 3.5, "r²SCAN": 2.14}, "distance_between_the_minima_u½Å": {"HSE06": 6.24, "DD-r²SCAN": 6.3, "HISS": 6.39, "r²SCAN": 6.22}, "longest_move_of_an_atom_Å": {"HSE06": 0.7, "DD-r²SCAN": 0.71, "HISS": 0.74, "r²SCAN": 0.7}, "part_of_each_relaxation_energy_from_ions_beyond_the_cell_eV": 0.29, "states": [{"charge": -1, "net_spin_μB": 1, "structure_in_HSE06": "One H lies between the sites, with 1 O at 1.01 Å. One Y lies on a 7-fold site of Zr, with 7 O at 2.15 to 2.35 Å and 1 H at 2.69 Å. Those two atoms are 2.69 Å apart.", "relaxation_energy_eV": {"HSE06": 2.15, "DD-r²SCAN": 2.18, "HISS": 2.37, "r²SCAN": 1.88}}, {"charge": -2, "net_spin_μB": 0, "structure_in_HSE06": "One H lies between the sites, with 1 Zr at 1.98 Å, 1 Hf at 2.03 Å and 5 O at 2.15 to 2.34 Å. One Y lies on a 7-fold site of Zr, with 8 O at 2.14 to 3.07 Å. Those two atoms are 3.07 Å apart. Of the host's other atoms, these have drawn together: Zr–O from 3.23 to 2.37 Å."}], "electron_capture": {"reaction": "Y_Zr–H_i(-1) + e⁻ → Y_Zr–H_i(-2)", "centre": "repulsive", "energy_released_eV": {"HSE06": 2.7, "DD-r²SCAN": 3.07, "HISS": 2.99, "r²SCAN": 2.33}, "absorbed_light_that_frees_the_carrier_eV": {"HSE06": 4.85, "DD-r²SCAN": 5.25, "HISS": 5.36, "r²SCAN": 4.2}}, "hole_capture": {"reaction": "Y_Zr–H_i(-2) + h⁺ → Y_Zr–H_i(-1)", "centre": "attractive", "energy_released_eV": {"HSE06": 2.92, "DD-r²SCAN": 3.26, "HISS": 3.5, "r²SCAN": 2.14}, "emitted_light_eV": {"HSE06": 0.77, "DD-r²SCAN": 1.08, "HISS": 1.13, "r²SCAN": 0.26}}, "agreement_between_methods": {"the_level_lies": {"in the gap's upper half": "HSE06, DD-r²SCAN and HISS", "in the gap's lower half": "r²SCAN"}}, "atoms_in_HSE06": {"orbital_that_takes_the_carrier": "By Löwdin's projections at x = 0.67 and one k-point, which can make like atoms differ, it has 30% on H1 (mostly s), 24% on O1 (mostly p), 13% on Zr1 (mostly d) and 6% on Hf1 (mostly d), and 2% on the half of the atoms that is furthest from the defect.", "bonds_and_near_distances_that_change_most_Å_from_-1_to_-2": ["O1–H1 1.007 → 2.155", "Zr2–O1 3.278 → 2.374", "Zr1–H1 2.501 → 1.977", "H1–Y1 2.689 → 3.072", "Hf1–H1 2.397 → 2.028", "O11–Hf1 2.236 → 2.449"], "columns": "atom | place at x = 0, in Å from the defect's middle | move to x = 1, in Å | moments at x = 0 and 1, in μB | Bader charges likewise", "nearest_atoms": ["H1 | -0.04 0.25 1.32 | -0.14 -0.33 0.45 | 0.07 0.00 | 0.44 -0.53", "Y1 | 0.04 -0.25 -1.32 | -0.01 0.04 0.03 | 0.01 0.00 | 2.27 2.27", "O1 | -0.55 0.84 0.68 | -0.36 0.35 -0.48 | 0.08 0.00 | -1.33 -1.40", "O2 | 0.92 1.57 -2.05 | 0.04 -0.04 -0.08 | 0.00 0.00 | -1.38 -1.38", "O3 | 1.44 -1.26 0.06 | 0.02 -0.02 -0.01 | 0.01 0.00 | -1.41 -1.40", "O4 | -1.13 -1.69 -2.59 | 0.01 0.01 0.01 | 0.00 0.00 | -1.41 -1.41", "O5 | -1.82 0.80 -2.04 | 0.00 0.01 -0.14 | 0.00 0.00 | -1.37 -1.36", "O6 | 1.65 -1.31 -2.58 | 0.01 0.00 0.00 | 0.00 0.00 | -1.39 -1.39", "O7 | -1.29 -1.58 0.06 | 0.05 -0.01 0.00 | 0.01 0.00 | -1.40 -1.41", "O8 | 0.87 1.51 3.08 | -0.02 0.00 0.06 | 0.02 0.00 | -1.38 -1.37", "Hf1 | -2.38 -0.30 1.34 | 0.22 0.08 0.01 | 0.05 0.00 | 2.75 2.71", "Hf2 | 0.40 2.62 1.31 | -0.09 -0.19 -0.03 | 0.02 0.00 | 2.76 2.77", "Zr1 | -0.02 -0.26 3.77 | 0.00 -0.01 -0.03 | 0.43 0.00 | 2.42 2.66", "O9 | 2.05 1.45 0.54 | -0.09 -0.09 -0.03 | 0.00 0.00 | -1.39 -1.40", "O10 | -1.15 -1.75 2.59 | 0.00 -0.06 0.04 | 0.05 0.00 | -1.41 -1.38", "Hf3 | 0.33 -2.58 1.30 | 0.00 0.01 -0.01 | 0.05 0.00 | 2.75 2.77", "Zr2 | -2.64 2.44 -1.27 | 0.10 -0.12 0.16 | 0.01 0.00 | 2.72 2.73", "O11 | -3.92 -1.25 0.03 | 0.02 -0.01 -0.05 | 0.00 0.00 | -1.39 -1.38"]}, "host_crystal": {"primitive_cell_Å": ["0.0000 5.0511 0.0000", "-0.0077 0.0000 5.0781", "5.2654 0.0000 -0.0080"], "supercell_matrix": [[-2, 1, -1], [1, -2, -1], [-1, -2, 1]], "nearest_image_Å": 12.5, "means_over_directions_in_r²SCAN": {"optical_permittivity": 4.88, "static_permittivity": 23.6, "mean_longitudinal_optical_phonon_meV": 83}, "masses_of_one_band_and_valley_in_HSE06": {"electron": {"density_of_states": 1.8, "harmonic_mean": 1.8}, "hole": {"density_of_states": 2.5, "harmonic_mean": 1.7}}}, "notes_on_the_results": {"notes_with_values_in_HSE06_unless_they_name_another_method": ["Y_Zr–H_i(-1) is never the lowest charge (a negative U), by at least 1.40 eV: 0 and -2 are equal at 4.04 eV from the valence band's edge.", "This Y_Zr–H_i(-2) lies 0.28 eV above the lowest that was found at that charge, and so is metastable. The level between the two charges' lowest states is at 2.64 eV from the valence band's edge.", "In HSE06, DD-r²SCAN, HISS and r²SCAN the two states didn't keep one localised orbital and their own minima along the line, so there are no curves."]}, "run_times": ["HSE06 relaxation and search for lower electronic states in our DFT code, 4 runs (145 atoms): 28 to 33 s each on one H100.", "HSE06 in our DFT code: both charges' relaxations, the points of both curves, and the searches for lower electronic states (145 atoms): 228 s on one H100.", "HSE06 relaxation of the perfect supercell, and band edges in the primitive cell, in our DFT code (144 atoms): 24 s on one H200.", "HSE06 electron–phonon couplings with the band edges in our DFT code (145 atoms): 65 s on one H100.", "DD-r²SCAN in our DFT code: both charges' relaxations, the points of both curves, and the searches for lower electronic states (145 atoms): 262 s on one H100.", "DD-r²SCAN relaxation of the perfect supercell, and band edges in the primitive cell, in our DFT code (144 atoms): 24 s on one H200.", "HISS in our DFT code: both charges' relaxations, the points of both curves, and the searches for lower electronic states (145 atoms): 320 s on one H100.", "HISS relaxation of the perfect supercell, and band edges in the primitive cell, in our DFT code (144 atoms): 34 s on one H200.", "r²SCAN in our DFT code: both charges' relaxations, the points of both curves, and the searches for lower electronic states (145 atoms): 977 s on 32 vCPUs (AMD EPYC 9755).", "r²SCAN relaxation of the perfect supercell, and band edges in the primitive cell, in our DFT code (144 atoms): 17 s on 32 vCPUs (AMD EPYC)."]}